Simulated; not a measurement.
{"material": "amorphous Sn₀.₉Zr₀.₁O₂ on monolayer MoSe₂", "family": "amorphous insulators on monolayer channels", "design": {"channel": "MoSe2", "host": "Sn", "guest": "Zr", "share": 0.1, "nitrogen": 0}, "what": "one periodic stack of amorphous Sn₀.₉Zr₀.₁O₂ and monolayer MoSe₂, with two interfaces", "formula": "Mo12Sn39Zr4H8O90Se24", "method": "A stack is periodic, with one perfect trigonal prismatic sheet of 12 formula units between the two faces of a film of the insulator. The film was melted and quenched alone by the learned potential PET-MAD, with every mass set to 25 u, and four hydrogens on each face, which extra anions balance (two H₂O in an oxide). Restraints kept it within 21 Å, the anions apart, and each hydrogen on an anion near its face. That potential, with D3's dispersion, laid the sheet on the film and set the stack's height. Then r²SCAN+rVV10 relaxed its atoms for up to about eight steps at Γ, and r²SCAN at one other k-point lined up the sheet and the film's middle by the potentials at their atoms. The insulator's edges are medians over 6 cells of the glass alone, which PET-MAD quenched and r²SCAN relaxed. They are from PBE0 with 1/ε∞ of exact exchange, in one snapshot of PET-MAD's zero-point and 300 K vibrations. The sheet is cut from the 2H crystal, as r²SCAN+rVV10 relaxes that. Its edges are the free sheet's in HSE06, each moved as spin–orbit coupling moves r²SCAN's. The code is our DFT code, but for the crystal, the spin–orbit shifts and the glass's ε∞, which are VASP's.", "check_against_measurements": {"summary": "This method failed its check, against 20 barriers for holes by photoemission on MoS₂ and WS₂ of one or more layers. A change of insulator was 1.31 eV off (root mean square), where 0.5 was allowed and predicting no change gives 1.28. The values were 1.0 eV off, and the worst, one each of TiO₂ and ZnO, 2.5 eV. Three changes of channel on silica were 0.95 eV off, against 0.57. Six conduction edges by internal photoemission were from 0.4 eV too low to 1.4 eV too high. These figures are from before hydrogen was tethered to the anions in the melt. The channel's gap, which the barrier for electrons subtracts, is unchecked, as are the density, the permittivity and the bonds.", "properties": {}}, "caveats": ["The barriers rest on the dipoles of the film's faces, which the potential and the assumed amount of hydrogen set, and the standard errors leave that out. The potential feels no long-range field, and nothing keeps a film unpolarised. So a stack's barriers are for the film's middle, between faces whose own can differ by 2 eV. An insulator that is grown on a sheet may meet it quite differently, and its screening of the sheet's gap isn't included.", "A stack has a gap if r²SCAN gives it over 0.3 eV at its one k-point. The others are averaged in, and the mean is unsound if they are the majority.", "By our own rule, a cell is partly crystallised if its cations' strongest Bragg peak is over half a perfect crystal's. Glassy ones have 0.15 to 0.4 of it, and some lie between.", "The hybrid's gaps of these glasses can miss those of real films by about 2 eV either way. Silica's is 9.9 eV against a measured 8.9 (Afanas'ev and Stesmans, 2000).", "The quick quench leaves defects in some films, such as molecules of water, or silicon with under four anions."], "this_stack": {"electron_barrier_ev": -1.002, "hole_barrier_ev": 2.688, "r2scan_gap_at_one_k_point_ev": 0.925}, "mean_of_all_stacks": {"electron_barrier_ev": -1.547, "hole_barrier_ev": 3.233, "percent_with_a_gap": 62.5}, "partly_crystallised": false, "strongest_bragg_peak_of_the_cations": 0.241, "closest_pair_across_without_hydrogen": {"atoms": "Se–O", "angstrom": 2.9}, "hydrogens_on_no_anion": 0, "quench_ps": 15.0, "structure_from_learned_potential": {"lattice_angstrom": [[11.46, 0.0, 0.0], [-5.73, 9.924, 0.0], [0.0, 0.0, 25.471]], "sites_fractional": [["Mo", 0.1702, 0.691, 0.0656], ["Se", 0.8376, 0.3585, 0.0009], ["Se", 0.838, 0.3588, 0.131], ["Mo", 0.3371, 0.0248, 0.0663], ["Se", 0.0042, 0.6919, 0.0009], ["Se", 0.0043, 0.6908, 0.1313], ["Mo", 0.1695, 0.1904, 0.066], ["Se", 0.8398, 0.8586, 0.0022], ["Se", 0.838, 0.859, 0.1318], ["Mo", 0.3362, 0.5243, 0.0665], ["Se", 0.0039, 0.1913, 0.0006], ["Se", 0.0034, 0.1929, 0.1305], ["Mo", 0.5039, 0.8596, 0.0657], ["Se", 0.1714, 0.5246, 0.0005], ["Se", 0.1698, 0.5258, 0.131], ["Mo", 0.5044, 0.3584, 0.066], ["Se", 0.1707, 0.0243, 0.0012], ["Se", 0.1707, 0.0248, 0.1317], ["Mo", 0.6721, 0.692, 0.0663], ["Se", 0.3368, 0.3582, 0.0018], ["Se", 0.3358, 0.3554, 0.1303], ["Mo", 0.8377, 0.0253, 0.0664], ["Se", 0.503, 0.69, 0.002], ["Se", 0.5054, 0.6947, 0.1302], ["Mo", 0.6709, 0.1923, 0.0664], ["Se", 0.337, 0.8583, 0.0005], ["Se", 0.3365, 0.8576, 0.1305], ["Mo", 0.8382, 0.5253, 0.066], ["Se", 0.5037, 0.1915, 0.001], ["Se", 0.5039, 0.192, 0.1312], ["Mo", 0.0051, 0.8579, 0.0667], ["Se", 0.6711, 0.5256, 0.0009], ["Se", 0.6717, 0.5249, 0.1307], ["Mo", 0.0044, 0.359, 0.0657], ["Se", 0.6715, 0.0266, 0.0016], ["Se", 0.6705, 0.0253, 0.1314], ["O", 0.1825, 0.1127, 0.6063], ["Sn", 0.0892, 0.9481, 0.824], ["Sn", 0.5219, 0.2717, 0.3658], ["O", 0.0543, 0.4331, 0.6798], ["Zr", 0.3457, 0.3749, 0.2914], ["Sn", 0.8983, 0.3371, 0.5519], ["Sn", 0.2186, 0.3307, 0.6033], ["Sn", 0.2151, 0.9707, 0.5751], ["Sn", 0.1348, 0.8232, 0.3416], ["Sn", 0.5348, 0.751, 0.8598], ["O", 0.7758, 0.1757, 0.6077], ["O", 0.905, 0.9781, 0.5071], ["O", 0.4537, 0.5387, 0.3321], ["O", 0.5876, 0.1505, 0.3951], ["O", 0.3858, 0.3772, 0.7753], ["O", 0.9929, 0.0918, 0.244], ["O", 0.1086, 0.8136, 0.5229], ["O", 0.0081, 0.5284, 0.561], ["Sn", 0.5095, 0.9237, 0.4082], ["O", 0.3292, 0.5216, 0.6337], ["O", 0.2551, 0.9785, 0.691], ["O", 0.6838, 0.7487, 0.3468], ["O", 0.2366, 0.7249, 0.6961], ["O", 0.3465, 0.6351, 0.8779], ["Sn", 0.0944, 0.0636, 0.6788], ["O", 0.673, 0.8681, 0.5586], ["O", 0.5417, 0.2242, 0.7715], ["O", 0.7104, 0.8704, 0.2575], ["O", 0.8081, 0.6083, 0.5105], ["O", 0.3707, 0.6857, 0.5424], ["O", 0.3938, 0.4663, 0.4397], ["O", 0.7122, 0.7433, 0.741], ["O", 0.7086, 0.5135, 0.8019], ["O", 0.0892, 0.3428, 0.861], ["Sn", 0.4095, 0.8742, 0.2862], ["Sn", 0.0202, 0.2568, 0.279], ["Sn", 0.5018, 0.6977, 0.5944], ["O", 0.9749, 0.1991, 0.7511], ["O", 0.9199, 0.4706, 0.7977], ["O", 0.7265, 0.0272, 0.4086], ["O", 0.3994, 0.9976, 0.5928], ["O", 0.8786, 0.454, 0.3884], ["Zr", 0.29, 0.4506, 0.8409], ["O", 0.2003, 0.7471, 0.2779], ["Sn", 0.3341, 0.5728, 0.4818], ["Zr", 0.7887, 0.6947, 0.6644], ["O", 0.6283, 0.477, 0.3834], ["O", 0.4301, 0.2645, 0.2978], ["O", 0.1394, 0.4908, 0.4734], ["O", 0.8743, 0.7972, 0.5877], ["Zr", 0.9338, 0.24, 0.674], ["O", 0.5498, 0.1126, 0.6725], ["O", 0.5235, 0.3456, 0.485], ["Sn", 0.6332, 0.4511, 0.5472], ["O", 0.9957, 0.4169, 0.2719], ["Sn", 0.5845, 0.6819, 0.2767], ["O", 0.3473, 0.9129, 0.3556], ["O", 0.773, 0.5448, 0.6109], ["Sn", 0.8255, 0.027, 0.7885], ["O", 0.0503, 0.868, 0.8959], ["Sn", 0.3569, 0.1915, 0.7789], ["O", 0.1306, 0.1817, 0.442], ["O", 0.9371, 0.0212, 0.3751], ["O", 0.5771, 0.6001, 0.548], ["Sn", 0.2458, 0.5509, 0.7025], ["O", 0.7105, 0.3127, 0.5446], ["O", 0.9519, 0.2826, 0.407], ["O", 0.7377, 0.0188, 0.7168], ["Sn", 0.2203, 0.8861, 0.4592], ["O", 0.1641, 0.2536, 0.3276], ["O", 0.0241, 0.2814, 0.5897], ["O", 0.1148, 0.923, 0.4083], ["O", 0.3441, 0.2009, 0.4008], ["O", 0.1521, 0.9926, 0.3093], ["Sn", 0.0958, 0.7867, 0.7077], ["O", 0.6297, 0.8756, 0.802], ["Sn", 0.0694, 0.5081, 0.4063], ["O", 0.6753, 0.8499, 0.9129], ["Sn", 0.9519, 0.6649, 0.5693], ["O", 0.3215, 0.329, 0.8849], ["Sn", 0.1917, 0.565, 0.2767], ["O", 0.4799, 0.926, 0.7415], ["Sn", 0.5683, 0.5516, 0.7635], ["O", 0.8287, 0.1512, 0.3103], ["O", 0.8568, 0.1746, 0.5083], ["O", 0.9211, 0.0555, 0.643], ["O", 0.4011, 0.7003, 0.2618], ["O", 0.5658, 0.912, 0.3334], ["O", 0.6279, 0.7157, 0.6512], ["O", 0.4866, 0.8245, 0.6478], ["O", 0.2108, 0.4063, 0.2458], ["O", 0.2773, 0.0897, 0.8439], ["O", 0.4543, 0.7205, 0.4246], ["O", 0.4362, 0.63, 0.7364], ["O", 0.1046, 0.7976, 0.621], ["O", 0.4764, 0.5152, 0.2282], ["O", 0.1542, 0.2644, 0.6759], ["Sn", 0.5859, 0.8175, 0.7165], ["O", 0.9166, 0.621, 0.6995], ["O", 0.1974, 0.528, 0.3516], ["Sn", 0.8422, 0.0454, 0.5714], ["O", 0.5039, 0.3052, 0.5972], ["Sn", 0.3879, 0.9191, 0.6706], ["Sn", 0.632, 0.1225, 0.7464], ["Sn", 0.3271, 0.264, 0.4761], ["O", 0.7086, 0.7467, 0.4478], ["O", 0.161, 0.0927, 0.7549], ["O", 0.0933, 0.8052, 0.7843], ["Sn", 0.1433, 0.0939, 0.3719], ["O", 0.9701, 0.8695, 0.6933], ["Sn", 0.781, 0.2422, 0.3696], ["Sn", 0.7919, 0.5322, 0.3372], ["Sn", 0.5618, 0.6173, 0.4035], ["Sn", 0.7643, 0.9513, 0.3317], ["O", 0.5234, 0.5825, 0.8365], ["O", 0.4058, 0.927, 0.4684], ["Sn", 0.9235, 0.108, 0.4457], ["Sn", 0.7624, 0.766, 0.5205], ["O", 0.2875, 0.3714, 0.5314], ["O", 0.4631, 0.024, 0.2372], ["O", 0.7719, 0.1649, 0.8096], ["O", 0.1862, 0.4721, 0.7744], ["Sn", 0.7944, 0.4603, 0.7422], ["O", 0.7894, 0.2927, 0.712], ["Sn", 0.9875, 0.3472, 0.8005], ["O", 0.1347, 0.7115, 0.4097], ["O", 0.948, 0.6988, 0.3207], ["O", 0.6964, 0.3299, 0.3204], ["O", 0.6541, 0.4968, 0.7059], ["O", 0.2693, 0.0684, 0.5039], ["O", 0.9229, 0.9658, 0.8312], ["O", 0.6972, 0.5745, 0.2746], ["Sn", 0.5806, 0.1849, 0.6006], ["H", 0.6606, 0.5056, 0.2479], ["H", 0.4183, 0.5296, 0.205], ["H", 0.4479, 0.0918, 0.2536], ["H", 0.05, 0.0601, 0.2597], ["H", 0.7277, 0.5104, 0.8384], ["H", 0.2938, 0.2338, 0.8828], ["H", 0.9546, 0.8246, 0.9013], ["H", 0.7607, 0.8987, 0.8944]]}, "structure_after_r2scan": {"lattice_angstrom": [[11.46, 0.0, 0.0], [-5.73, 9.924, 0.0], [0.0, 0.0, 25.471]], "sites_fractional": [["Mo", 0.1816, 0.7043, 0.0688], ["Se", 0.8495, 0.3706, 0.0035], ["Se", 0.8468, 0.37, 0.1341], ["Mo", 0.348, 0.0378, 0.0683], ["Se", 0.0154, 0.7037, 0.0035], ["Se", 0.0146, 0.7032, 0.1344], ["Mo", 0.179, 0.2016, 0.0679], ["Se", 0.8514, 0.8716, 0.0041], ["Se", 0.849, 0.8705, 0.1342], ["Mo", 0.3475, 0.5369, 0.0691], ["Se", 0.013, 0.2041, 0.0033], ["Se", 0.0141, 0.2032, 0.1341], ["Mo", 0.5151, 0.8721, 0.0683], ["Se", 0.1811, 0.537, 0.0038], ["Se", 0.1824, 0.5402, 0.1349], ["Mo", 0.5152, 0.3704, 0.0674], ["Se", 0.1807, 0.0359, 0.0027], ["Se", 0.1816, 0.0374, 0.1341], ["Mo", 0.6832, 0.7047, 0.0682], ["Se", 0.3466, 0.3704, 0.0028], ["Se", 0.346, 0.3652, 0.1316], ["Mo", 0.8476, 0.0369, 0.0689], ["Se", 0.5137, 0.703, 0.0038], ["Se", 0.5175, 0.707, 0.1327], ["Mo", 0.6815, 0.2037, 0.0685], ["Se", 0.3476, 0.8707, 0.003], ["Se", 0.3481, 0.8714, 0.1334], ["Mo", 0.8487, 0.537, 0.0685], ["Se", 0.5151, 0.2033, 0.0026], ["Se", 0.5149, 0.2049, 0.1333], ["Mo", 0.0161, 0.8704, 0.069], ["Se", 0.6831, 0.5383, 0.0025], ["Se", 0.6815, 0.5363, 0.133], ["Mo", 0.0151, 0.3711, 0.0696], ["Se", 0.682, 0.0375, 0.0031], ["Se", 0.6812, 0.0377, 0.1342], ["O", 0.177, 0.1006, 0.6074], ["Sn", 0.0846, 0.9255, 0.8225], ["Sn", 0.5191, 0.2795, 0.367], ["O", 0.0516, 0.4276, 0.6766], ["Zr", 0.3444, 0.3794, 0.2934], ["Sn", 0.8781, 0.3175, 0.5602], ["Sn", 0.225, 0.3206, 0.6032], ["Sn", 0.193, 0.9531, 0.5729], ["Sn", 0.1377, 0.8264, 0.3384], ["Sn", 0.5433, 0.7408, 0.8619], ["O", 0.7859, 0.1662, 0.6147], ["O", 0.9095, 0.9792, 0.5082], ["O", 0.4553, 0.5487, 0.3323], ["O", 0.5776, 0.157, 0.3994], ["O", 0.3864, 0.376, 0.7676], ["O", 0.9568, 0.0827, 0.2649], ["O", 0.0978, 0.7987, 0.5188], ["O", 0.9859, 0.5089, 0.5537], ["Sn", 0.5139, 0.9349, 0.4069], ["O", 0.3287, 0.5183, 0.6309], ["O", 0.2421, 0.9648, 0.6879], ["O", 0.692, 0.7639, 0.3418], ["O", 0.2363, 0.72, 0.693], ["O", 0.3494, 0.6291, 0.8712], ["Sn", 0.1029, 0.0587, 0.6834], ["O", 0.6783, 0.8702, 0.5607], ["O", 0.539, 0.2221, 0.7776], ["O", 0.6969, 0.8696, 0.2493], ["O", 0.7968, 0.6032, 0.5079], ["O", 0.3747, 0.6941, 0.5417], ["O", 0.4089, 0.4788, 0.4405], ["O", 0.7092, 0.738, 0.7395], ["O", 0.7193, 0.5214, 0.8008], ["O", 0.1014, 0.3397, 0.8581], ["Sn", 0.4177, 0.8797, 0.2849], ["Sn", 0.0245, 0.2821, 0.2878], ["Sn", 0.5027, 0.7013, 0.5939], ["O", 0.975, 0.1903, 0.7524], ["O", 0.9191, 0.4619, 0.7991], ["O", 0.7227, 0.0486, 0.4159], ["O", 0.3823, 0.9935, 0.5932], ["O", 0.8769, 0.4573, 0.3906], ["Zr", 0.2921, 0.4544, 0.8306], ["O", 0.2063, 0.7556, 0.2754], ["Sn", 0.3472, 0.586, 0.48], ["Zr", 0.787, 0.6914, 0.6637], ["O", 0.6317, 0.4869, 0.3834], ["O", 0.428, 0.2685, 0.2987], ["O", 0.1555, 0.5071, 0.4691], ["O", 0.8734, 0.7931, 0.5858], ["Zr", 0.938, 0.2316, 0.6753], ["O", 0.5395, 0.1172, 0.6732], ["O", 0.5151, 0.332, 0.486], ["Sn", 0.6213, 0.452, 0.5454], ["O", 0.9928, 0.4246, 0.2539], ["Sn", 0.5838, 0.6837, 0.2742], ["O", 0.3526, 0.9187, 0.3533], ["O", 0.7599, 0.5396, 0.6083], ["Sn", 0.8218, 0.0165, 0.7885], ["O", 0.0334, 0.8431, 0.8936], ["Sn", 0.3554, 0.1972, 0.7956], ["O", 0.1227, 0.1778, 0.4432], ["O", 0.9268, 0.023, 0.3762], ["O", 0.5713, 0.6035, 0.5439], ["Sn", 0.2433, 0.5449, 0.6984], ["O", 0.6876, 0.2989, 0.5558], ["O", 0.9509, 0.2879, 0.4123], ["O", 0.7326, 0.0131, 0.718], ["Sn", 0.2162, 0.8798, 0.457], ["O", 0.1645, 0.2551, 0.3301], ["O", 0.0281, 0.2698, 0.5897], ["O", 0.1131, 0.92, 0.4064], ["O", 0.3378, 0.2033, 0.4005], ["O", 0.1437, 0.993, 0.3087], ["Sn", 0.0892, 0.7723, 0.7046], ["O", 0.624, 0.8665, 0.8023], ["Sn", 0.0692, 0.5068, 0.4042], ["O", 0.6937, 0.8361, 0.9105], ["Sn", 0.9399, 0.6517, 0.5662], ["O", 0.3267, 0.298, 0.8611], ["Sn", 0.1866, 0.5704, 0.2639], ["O", 0.4767, 0.9267, 0.7414], ["Sn", 0.5697, 0.5451, 0.7611], ["O", 0.8304, 0.1722, 0.3152], ["O", 0.848, 0.1674, 0.5126], ["O", 0.9269, 0.047, 0.6479], ["O", 0.4, 0.7023, 0.2611], ["O", 0.5811, 0.9312, 0.3321], ["O", 0.6232, 0.7084, 0.6506], ["O", 0.488, 0.8269, 0.6481], ["O", 0.2082, 0.4008, 0.2459], ["O", 0.2754, 0.0438, 0.8441], ["O", 0.4606, 0.7314, 0.4213], ["O", 0.4305, 0.6252, 0.7362], ["O", 0.0929, 0.7794, 0.6174], ["O", 0.475, 0.5145, 0.229], ["O", 0.1627, 0.2611, 0.6769], ["Sn", 0.5814, 0.8132, 0.7175], ["O", 0.9131, 0.6056, 0.6942], ["O", 0.151, 0.4892, 0.3379], ["Sn", 0.853, 0.0443, 0.5751], ["O", 0.4723, 0.3176, 0.5972], ["Sn", 0.3853, 0.9174, 0.6713], ["Sn", 0.6275, 0.1219, 0.749], ["Sn", 0.3184, 0.2573, 0.476], ["O", 0.7156, 0.7606, 0.4458], ["O", 0.165, 0.0859, 0.7598], ["O", 0.0756, 0.7787, 0.7809], ["Sn", 0.1331, 0.0909, 0.3725], ["O", 0.9688, 0.8602, 0.6925], ["Sn", 0.7733, 0.2423, 0.3775], ["Sn", 0.7925, 0.5325, 0.3363], ["Sn", 0.5701, 0.6321, 0.4002], ["Sn", 0.7803, 0.9675, 0.3184], ["O", 0.5242, 0.571, 0.8347], ["O", 0.401, 0.9221, 0.4671], ["Sn", 0.9153, 0.1075, 0.4478], ["Sn", 0.7614, 0.7687, 0.5192], ["O", 0.2841, 0.3656, 0.5303], ["O", 0.4743, 0.0325, 0.2376], ["O", 0.773, 0.1573, 0.8115], ["O", 0.1787, 0.4675, 0.7704], ["Sn", 0.7975, 0.4563, 0.7426], ["O", 0.7872, 0.2852, 0.7147], ["Sn", 0.9823, 0.335, 0.8017], ["O", 0.1419, 0.7114, 0.4043], ["O", 0.9521, 0.6943, 0.3181], ["O", 0.6932, 0.3304, 0.3232], ["O", 0.657, 0.4921, 0.7043], ["O", 0.2588, 0.059, 0.5036], ["O", 0.9192, 0.9503, 0.8282], ["O", 0.6983, 0.5777, 0.2742], ["Sn", 0.5352, 0.1873, 0.6039], ["H", 0.6672, 0.5128, 0.2458], ["H", 0.4191, 0.5268, 0.2037], ["H", 0.4552, 0.0989, 0.2531], ["H", 0.0235, 0.0531, 0.2659], ["H", 0.7193, 0.4947, 0.8367], ["H", 0.2722, 0.2316, 0.8871], ["H", 0.9381, 0.7792, 0.8944], ["H", 0.7774, 0.876, 0.8901]]}, "definitions": "The barrier for holes is the channel's valence edge less the insulator's, and that for electrons is the insulator's conduction edge less the channel's. By our own rule, the glass's valence edge passes over one filled level for every 20 anions, which in oxides usually puts it 0.2 to 0.7 eV under the highest, and with nitrogen can put it further. Its conduction edge passes over up to as many empty levels that are spread over fewer than ten atoms.", "run_times": ["r²SCAN and HSE06 on the channel in our DFT code, 2 runs (3 to 12 atoms): 10 to 58 s each on 16 vCPUs (AMD EPYC).", "melt, quench and vibrations of the glass with PET-MAD, 6 runs (111 atoms): 1,731 to 2,697 s each on 4 vCPUs (AMD EPYC).", "r²SCAN relaxation of the glass in our DFT code, 6 runs (111 atoms): 116 to 517 s each on 16 vCPUs (AMD EPYC, Intel Xeon).", "levels of the glass in our DFT code, once with HSE06 and twice with dielectric-dependent PBE0, 6 runs (111 atoms): 345 to 764 s each on 16 vCPUs (AMD EPYC, Intel Xeon).", "melt and quench of the film with PET-MAD, 16 runs (141 atoms): 1,997 to 3,163 s each on 4 vCPUs (AMD EPYC).", "relaxation of the sheet on the film with PET-MAD and D3, 16 runs (177 atoms): 268 to 805 s each on 4 vCPUs (AMD EPYC, Intel Xeon).", "r²SCAN+rVV10 relaxation of the stack in our DFT code, 16 runs (177 atoms): 80 to 367 s each on 16 vCPUs (AMD EPYC, Intel Xeon)."]}